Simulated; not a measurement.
{"material": "amorphous Si₃₃H₂₈N₂₈C₁₁ at 2.725 g/cm³", "nominal_atomic_percent": {"C": 11.0, "H": 28.0, "N": 28.0, "Si": 33.0}, "how_its_cells_were_made": "Learned potentials (NEPs) cooled 6 melts of about 124 atoms (starting temperature 3800 to 4000 K) at 8.6 to 34 K/ps, at the stated density. Of several coolings of each, the amorphous one of lowest energy was annealed by the learned potential PET-MAD. The amorphous ones were 1 from NEP89 and 5 from the NEP fitted to PBEsol. VASP, in r²SCAN+rVV10 without spin, then relaxed each glass's atoms at 0 K. Springs hindered gas molecules from forming while it was hot. The density is an input. So fast a quench leaves far more dangling bonds than a real film has, and the composition may really crystallise or unmix.", "cells": 6, "density": {"method": "It's an input.", "g_per_cm3": 2.72}, "pressure": {"method": "The static pressure at that density, in r²SCAN+rVV10 by our DFT code.", "known_error": "It was within 1.5 GPa of VASP's in 19 films. It depends on the quench, and isn't a prediction of a deposited film's stress.", "gpa": 6.0}, "thermal_conductivity": {"method": "Calculated by the harmonic theory of Allen and Feldman, in r²SCAN+rVV10 without spin, by our plane-wave PAW DFT code. That relaxed each cell's atoms again at its volume, to 0.003 eV/Å, and found its force constants by perturbation theory, at 500 eV and the k-point (¼, ¼, ¼). They were interpolated to 4×4×4 wavevectors, with the long-ranged forces of the Born charges. A mode's diffusivity sums its couplings to the others by the heat flux, and we gave that sum's delta function a Gaussian's standard deviation of 1.8 to 1.9 meV, which is four spacings of the lower half of the modes. The modes have Bose–Einstein statistics, and the structure is frozen at every temperature. Anharmonicity, the long free paths of sound waves, any electrons' heat and a film's interfaces are left out.", "known_error": "It failed its check, and can read far too low. For 17 films of silicon nitride, silicon and carbon at room temperature, it gave a median 0.7 of the measured value, and 0.4 to 1.0 for eight in ten. It told them apart no better than one constant does. Hydrogenated silicon came out at a third of the measured value, and a bulk diamond-like carbon at under a tenth. Three carbon films read 0.8 to 1.5 at room temperature, and 0.4 to 0.9 at 100 K.", "numerical_tests": "In tests on ten networks' cells, more k-points moved the value at 300 K by 1% or less, and the Born charges' forces by up to 3%. Twice the atoms raised silicon's by 11%. VASP's force constants, with our own sum, agreed within about 1% in one cell.", "cautions": ["Some of these results are doubtful; see the notes after them."], "at_300_k_w_per_m_k": 1.13, "its_standard_error_over_the_cells": 0.01, "by_cell_at_300_k_w_per_m_k": {"1": 1.1, "2": 1.13, "3": 1.1, "4": 1.15, "5": 1.13, "6": 1.16}, "thermal_diffusivity_at_300_k_mm2_per_s": 0.523, "by_temperature_w_per_m_k": {"100 K": 0.436, "150 K": 0.686, "200 K": 0.876, "250 K": 1.02, "300 K": 1.13, "400 K": 1.28, "500 K": 1.37, "600 K": 1.43}, "notes_on_the_results": {"cautions": ["In every cell, halving or doubling the Gaussian changes the value at 100 K by 14 to 17%."]}}, "minimum_thermal_conductivity": {"method": "Cahill and Pohl's formula, for comparison, with the speeds of sound from Voigt's averages of VASP's r²SCAN+rVV10 elastic constants. For those a learned potential proposed how the ions follow a strain.", "known_error": "For 17 films, the value at 300 K was a median 0.75 of the measured one, and 0.55 to 1.5 for eight in ten. It told them apart no better than one constant does.", "longitudinal_and_transverse_speeds_km_per_s": [9.43, 5.44], "at_300_k_w_per_m_k": 1.7, "at_high_temperature_w_per_m_k": 2.6}, "thermodynamics": {"method": "Our harmonic sums over the same r²SCAN+rVV10 modes of our DFT code, at constant volume.", "known_error": "They weren't checked against measurements. They leave out anharmonicity, expansion, the glass transition and the configurational entropy.", "heat_capacity_j_per_g_k": {"100 K": 0.184, "150 K": 0.35, "200 K": 0.51, "250 K": 0.66, "300 K": 0.791, "400 K": 0.998, "500 K": 1.14, "600 K": 1.25}, "vibrational_entropy_at_300_k_j_per_k_and_mole_of_atoms": 8.5, "zero_point_energy_mev_per_atom": 155.0}, "vibrations": {"method": "Our sums over the same harmonic r²SCAN+rVV10 modes and Allen–Feldman diffusivities of our DFT code, with the cells pooled. A participation ratio is 1 where all atoms share a mode's energy equally.", "known_error": "They weren't checked against measurements. In four cells of various glasses, VASP's wavenumbers agreed within about 5 cm⁻¹ (root mean square). So small a cell describes the lowest band poorly, and overstates a localised mode's participation ratio.", "columns": ["per cent of the modes", "their mean diffusivity in mm²/s", "per cent of the conductivity at 300 K", "their mean participation ratio at Γ", "per cent of the infrared intensity at Γ, by the Born charges of every cell"], "by_wavenumber_per_cm": {"0 to 200": [6.6, 1.13, 29.1, 0.33, 0.9], "200 to 400": [20.6, 0.629, 44.6, 0.38, 3.7], "400 to 600": [15.1, 0.391, 15.6, 0.34, 8.3], "600 to 800": [16.5, 0.198, 5.7, 0.26, 26.9], "800 to 1000": [19.7, 0.197, 4.1, 0.23, 41.0], "1000 to 1200": [9.5, 0.14, 0.9, 0.12, 9.9], "1200 to 1400": [1.6, 0.007, 0.0, 0.02, 0.9], "1400 to 1600": [1.1, 0.011, 0.0, 0.03, 0.9], "1800 to 2000": [0.1, 0.002, 0.0, 0.01, 0.3], "2000 to 2200": [0.7, 0.004, 0.0, 0.01, 1.1], "2200 to 2400": [3.0, 0.004, 0.0, 0.01, 2.2], "2400 to 2600": [0.8, 0.002, 0.0, 0.01, 0.3], "2600 to 2800": [0.1, 0.018, 0.0, 0.01, 0.7], "2800 to 3000": [0.4, 0.001, 0.0, 0.01, 0.4], "3000 to 3200": [2.6, 0.0, 0.0, 0.01, 0.7], "3200 to 3400": [0.9, 0.0, 0.0, 0.01, 1.0], "3400 to 3600": [0.7, 0.0, 0.0, 0.01, 0.7]}}, "dielectric_response": {"method": "Perturbation theory in r²SCAN+rVV10 by our DFT code, on a shifted 2×2×2 mesh, with the ions' part from the harmonic modes at Γ. One soft mode can dominate that part in a cell, so these are medians over every cell.", "known_error": "These weren't checked against measurements, and defect levels in a quenched cell's gap can inflate them. In 16 cells the electronic constant was a median 7% above that of a method in VASP, and the static one 11%.", "electronic_dielectric_constant": 4.75, "static_dielectric_constant": 9.45, "mean_born_charges_e": {"C": -1.99, "H": -0.14, "N": -2.56, "Si": 2.96}}, "run_times": ["r²SCAN+rVV10 relaxation, perturbation theory with a field and Allen–Feldman sums in our DFT code, 6 runs (121 to 126 atoms): 720 to 834 s each on 16 vCPUs (AMD EPYC)."]}